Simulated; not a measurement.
{"formula": "K4Np3TiS8", "space_group": "R-3m", "property": "band gap", "method": {"name": "HSE06, without phonons or spin–orbit coupling", "program": "dft", "known_error": "We have no test on such magnets, and in our tests on four magnetic dioxides of actinides HSE06 missed the measured gap by 0.3 eV on average."}, "notes": ["Whether the gap is direct is left open, since the calculated cell is nearly 4 copies of a smaller one, whose bands it folds together.", "HSE06 can hold up moments and open a false gap in a compound that is really a metal, as many with one d electron or a mixed valence are.", "HSE06 with spin–orbit coupling isn't set up here for magnets.", "Spin–orbit coupling, which is left out, splits a partly filled f shell, and may change this gap markedly.", "The remaining notes are on the crystal's structure and ground state.", "A partly filled 5f shell has several states in r²SCAN, and a calculation can end in one that is up to 0.1 eV per atom above the lowest, with another gap and another ranking of the magnetic orders.", "The ground state's moments on neptunium are the spins alone, without the orbital moments that spin–orbit coupling brings. The real moments on neptunium, and their order, may be quite different, or they may vanish.", "r²SCAN puts the filled 5f levels of neptunium too high and the empty ones too low, which can close a gap, and then makes its magnetic order unreliable.", "r²SCAN+rVV10 can give a metal moments that are too large, or that the real one lacks, and can choose the wrong order."], "caution": "Some of these results are doubtful; see the notes after them.", "values": {"band_gap_eV": 0.93, "gap_type": null, "least_direct_gap_eV": null, "band_gap_with_spin_orbit_eV": null}, "structure": {"cell": {"a": 8.04, "c": 21.837}, "sites": [["K", "3a", 0, 0, 0], ["K", "9e", 0.5, 0, 0], ["Np", "9d", 0.5, 0, 0.5], ["Ti", "3b", 0, 0, 0.5], ["S", "6c", 0, 0, 0.2373], ["S", "18h", 0.1571, 0.8429, 0.5669]], "relaxed_in": "r²SCAN+rVV10", "starting_structure": "a calculated one from the Alexandria database"}, "ground_state": {"method": "r²SCAN+rVV10", "program": "dft", "energy_above_hull_meV_per_atom": 37, "band_gap_eV": 0.0, "band_gap_with_spin_orbit_eV": 0.0, "magnetic_order": "ferromagnetic", "kind_of_order_is_decided_in_this_method": false}, "notes_on_the_results": {"notes": ["HSE06's state is the lower of two that were found with the d or f orbitals filled differently, by 7 meV per atom.", "The structure was relaxed as a metal's, since r²SCAN+rVV10 leaves it no gap.", "The remaining notes are on the crystal's structure and ground state.", "The magnetic order is undecided, since an order that lay near or below parallel spins in rougher runs has no final run on this structure.", "A distortion to a lower symmetry shifts atoms by up to 0.03 Å, which is averaged out in the structure that is given.", "The ground state's bands, in r²SCAN+rVV10, touch or overlap only slightly, and that functional can close a real gap."]}, "run_times": {"this_property": ["HSE06 single point with band energies, 3 runs (16 atoms, 48 k-points, spin-polarised): from 13 min (bands at 7 k-points) to 24 min (bands at 10 k-points) on 32 vCPUs (Intel Xeon), summing to 51 min.", "PBEsol+U single point, 2 runs (16 atoms, 9 k-points, spin-polarised): 11 s to 3.0 min each on 4 vCPUs (Intel Xeon).", "PBEsol+U search for the lowest filling of the orbitals (16 atoms, 9 k-points, spin-polarised, light settings): 3.9 min on 4 vCPUs (Intel Xeon).", "Together these used 27 vCPU-hours."]}}